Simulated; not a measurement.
{"formula": "KGaSe2", "space_group": "C2/c", "property": "relaxed structure and formation energy", "method": {"name": "r²SCAN+rVV10", "program": "dft"}, "notes": ["A learned potential took the relaxation's first steps, and DFT finished it. No distortion of lower symmetry was looked for, except any that an order of spins or orbitals brings, so the crystal may be unstable against one.", "The hull is built from a list of measured and predicted phases of these elements, in the same method. Most of those were relaxed by a learned potential and then loosely by DFT, which in a few left the potential's cell as it was.", "A label such as K1 counts that element's sites, in the structure's order.", "The formation energy is relative to bcc K, α-Ga and trigonal Se.", "The gap in r²SCAN+rVV10 is typically 20 to 30% too narrow, by our tests."], "structure": {"cell": {"a": 10.878, "b": 10.877, "c": 15.364, "beta": 100.21}, "sites": [["K", "8f", 0.0357, 0.1872, 0.3912], ["K", "8f", 0.216, 0.438, 0.1137], ["Ga", "8f", 0.1018, 0.1889, 0.6624], ["Ga", "8f", 0.1456, 0.4363, 0.8375], ["Se", "4e", 0, 0.4279, 0.25], ["Se", "4e", 0, 0.9468, 0.25], ["Se", "8f", 0.0464, 0.3129, 0.9354], ["Se", "8f", 0.2042, 0.0624, 0.5669], ["Se", "8f", 0.2405, 0.1876, 0.2499]], "relaxed_in": "r²SCAN+rVV10", "before_relaxation": {"source": "a calculated one from the Materials Cloud three-dimensional crystals database, as copied in the data set Massive Atomic Diversity", "space_group": "C2/c", "cell": {"a": 10.859, "b": 10.859, "c": 15.44, "beta": 100.13}, "sites": [["K", "8f", 0.0358, 0.187, 0.393], ["K", "8f", 0.216, 0.4378, 0.1143], ["Ga", "8f", 0.1022, 0.1886, 0.6633], ["Ga", "8f", 0.1456, 0.4365, 0.8363], ["Se", "4e", 0, 0.4258, 0.25], ["Se", "4e", 0, 0.9489, 0.25], ["Se", "8f", 0.0461, 0.313, 0.9341], ["Se", "8f", 0.2044, 0.0622, 0.5675], ["Se", "8f", 0.2385, 0.1876, 0.2501]]}}, "values": {"formation_energy_eV_per_atom": -1.131, "energy_above_hull_meV_per_atom": 0, "cohesive_energy_eV_per_atom": 3.47, "band_gap_eV": 2.42, "gap_is_direct": true, "least_direct_gap_eV": 2.42, "density_g_per_cm3": 3.96, "volume_Å3_per_atom": 27.96, "magnetic_order": "none", "dimensions_of_bonding": 3, "is_polar": false, "nearest_neighbours_Å": {"Ga–Se": 2.4, "K–Se": 3.26}, "neighbours": {"K1": "8 Se (6 at 3.26 to 3.38 and 2 at 3.90 Å) and 2 K at 3.84 and 3.86 Å", "K2": "8 Se (6 at 3.31 to 3.42 and 2 at 3.91 to 3.92 Å), 2 K at 3.84 and 3.86 Å and 2 Ga at 3.90 and 3.91 Å", "Ga1 and Ga2": "4 Se at 2.40 to 2.42 Å [GaSe₄ tetrahedron, angles 105 to 113°]", "Se1, Se2 and Se5": "2 Ga at 2.40 Å (104° apart) and 4 K at 3.38 to 3.42 Å", "Se3 and Se4": "2 Ga at 2.41 to 2.42 Å (104 to 107° apart) and 4 K (2 at 3.26 to 3.34 and 2 at 3.90 to 3.92 Å)"}, "shortest_distances_of_other_pairs_Å": {"Ga–Ga": 3.77}, "lowest_mixture_of_other_formulas": [{"formula": "K4Ga2Se5", "space_group": "P-1", "share_of_atoms": 0.688, "formation_energy_eV_per_atom": -1.191, "structure_is_by_analogy": true}, {"formula": "Ga2Se3", "space_group": "Cc", "share_of_atoms": 0.312, "formation_energy_eV_per_atom": -0.694, "structure_is_from": "the Materials Project"}], "energy_above_that_mixture_meV_per_atom": -95}, "notes_on_the_results": {"notes": ["Through its 4 Se, each Ga shares corners with 4 Ga (Ga–Se–Ga 104 to 107°). That count leaves out K.", "Another structure of this formula, one built by analogy with a form of KTlSe₂, in space group I4/mcm, lies 16 meV per atom above the crystal.", "The relaxed crystal is itself among the listed phases, one from Alexandria.", "No moments survive from a start with parallel spins.", "The band gap is direct, at Γ."], "on_the_method": {"known_error": "On compounds with a large volume per atom in our tests, it missed measured formation enthalpies by 0.06 eV per atom and volumes by 1.7% on average. Its competing phases and elements may have used any of our builds. Put on one zero, their energies agreed within 0.13 meV per atom in nine of ten, but about one magnetic run in fifty ended in another state."}}, "run_times": {"relaxation_and_ground_state": ["The learned potential PET-MAD, first guess at the structure, which DFT may not use (32 atoms): 9 s on 4 vCPUs (Intel Xeon).", "r²SCAN+rVV10 single point, 2 runs (32 atoms): 18 s (48 k-points) and 23 s (16 k-points, spin-polarised) on 16 vCPUs (AMD EPYC).", "r²SCAN+rVV10 relaxation (32 atoms, 16 k-points, 5 steps): 17 s on 16 vCPUs (AMD EPYC).", "r²SCAN+rVV10 single point with band energies, 2 runs (32 atoms, 16 k-points): 15 s (bands at 10 k-points) and 33 s (bands at 51 k-points) on 16 vCPUs (AMD EPYC).", "Together these used 29 vCPU-minutes."]}}